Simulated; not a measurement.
{"formula": "BaSrCu2S2F2", "space_group": "P4mm", "property": "Seebeck coefficient against doping and temperature", "of": {"carriers": "electrons"}, "method": {"name": "Boltzmann equation at a constant relaxation time, on HSE06's bands with spin–orbit coupling, as our own script fitted them to its levels and r²SCAN's", "program": "The DFT code and BoltzTraP2 26.3.1", "known_error": "In our only tests with gaps over 1 eV in r²SCAN, on three oxides and TiCoSb, whose gaps reach 2.2 eV, it fell short of all 14 measured coefficients, typically by a third. Our checks add no k-points between the lines that a note describes, so a value can occasionally be off by several times what they show, above all where many bands cross near an edge, as in a supercell."}, "notes": ["Each mass is that of one parabolic band with as many electrons and the same conductivity or Seebeck coefficient.", "The values without an axis are for grains of all orientations side by side.", "While one sign of carrier conducts, the coefficient depends on how the relaxation time changes with energy, and not on its length. The second set of values has scattering in proportion to the density of states, which in doped crystals missed measurements by more, nearly always falling short, and sometimes had the wrong sign.", "The highest power factor is sought among the dopings of 10¹⁷ to 10²¹ per cm³ that give the coefficient the carriers' own sign, and leave the Fermi level within 0.5 eV of the gap.", "Doping only moves the Fermi level in the static crystal's bands, which is crude at 10²¹ per cm³. Phonon drag and polarons are left out, and whether the crystal can be so doped or so heated isn't calculated.", "The remaining notes are on the crystal's structure and ground state.", "r²SCAN puts Cu's and Ag's filled d levels too high, so such a compound's gap is typically 0.6 to 1.1 eV too narrow, and can close."], "structure": {"cell": {"a": 4.012, "c": 8.879}, "sites": [["Ba", "1a", 0, 0, 0], ["Sr", "1b", 0.5, 0.5, 0.3485], ["Cu", "2c", 0.5, 0, 0.6664], ["S", "1a", 0, 0, 0.5169], ["S", "1b", 0.5, 0.5, 0.8195], ["F", "2c", 0.5, 0, 0.1887]], "relaxed_in": "r²SCAN", "starting_structure": "a calculated one from the Open Quantum Materials Database"}, "values": {"net_doping_per_cm3": [1e+18, 1e+19, 1e+20, 1e+21], "seebeck_coefficient_microvolt_per_K": {"300 K": [-500, -304, -121, -20], "600 K": [-575, -377, -183, -42], "900 K": [-617, -419, -224, -66]}, "seebeck_coefficient_with_scattering_by_density_of_states_microvolt_per_K": {"300 K": [-459, -266, -103, -5], "600 K": [-546, -349, -160, -13], "900 K": [-587, -389, -194, -24]}, "seebeck_coefficient_by_axis_microvolt_per_K": {"a": {"300 K": [-499, -303, -120, -20], "600 K": [-574, -376, -182, -43], "900 K": [-616, -418, -223, -67]}, "c": {"300 K": [-509, -312, -129, -19], "600 K": [-587, -389, -196, -34], "900 K": [-628, -430, -233, -48]}}, "conductivity_over_relaxation_time_1e18_per_ohm_m_s": {"300 K": [0.057, 0.56, 5.6, 44], "600 K": [0.055, 0.55, 5.4, 43], "900 K": [0.053, 0.52, 5.2, 42]}, "conductivity_over_relaxation_time_by_axis_1e18_per_ohm_m_s": {"a": {"300 K": [0.08, 0.8, 7.8, 61], "600 K": [0.077, 0.77, 7.5, 60], "900 K": [0.073, 0.73, 7.2, 58]}, "c": {"300 K": [0.01, 0.1, 1.1, 11], "600 K": [0.011, 0.11, 1.1, 10], "900 K": [0.011, 0.11, 1.1, 9.5]}}, "fermi_level_above_the_conduction_band_bottom_eV": {"300 K": [-0.08, -0.02, 0.07, 0.39], "600 K": [-0.22, -0.1, 0.04, 0.38], "900 K": [-0.38, -0.2, 0.0, 0.37]}, "conductivity_mass_in_electron_masses": {"300 K": [0.5, 0.5, 0.51, 0.64], "600 K": [0.51, 0.52, 0.52, 0.65], "900 K": [0.54, 0.54, 0.55, 0.67]}, "seebeck_mass_in_electron_masses": {"300 K": [1.1, 1.0, 0.98, 0.68], "600 K": [0.94, 0.93, 0.89, 0.71], "900 K": [0.87, 0.87, 0.84, 0.75]}, "highest_power_factor_over_relaxation_time_1e10_W_per_m_K2_s": {"300 K": 8.5, "600 K": 18, "900 K": 28}, "doping_at_that_power_factor_per_cm3": {"300 K": 7e+19, "600 K": 1e+20, "900 K": 2e+20}, "seebeck_coefficient_at_that_power_factor_microvolt_per_K": {"300 K": -152, "600 K": -162, "900 K": -162}, "gap_of_these_bands_eV": 2.9}, "ground_state": {"method": "r²SCAN", "program": "dft", "energy_above_hull_meV_per_atom": 8, "magnetic_order": "none"}, "notes_on_the_results": {"notes": ["The bands are r²SCAN's, corrected by a fit to HSE06's own levels at 51 k-points. Near the edges the fit misses a point that is left out of it by about 1 meV, on average.", "The bands have a gap of 2.90 eV, against a gap of 2.01 eV in r²SCAN with spin–orbit coupling.", "Within 0.3 eV of their bottom, the conduction bands have minima at Γ (one valley, shared by 2 bands).", "The sums count the calculated bands' states within 1.2 eV of the band edges, with BoltzTraP2's limit on the Fermi function's argument (fd._FD_XMAX) set to 60. For the second set, our script finds the mean squared velocity at each energy in bins of 0.005 meV, on up to eight randomly shifted k-meshes.", "BoltzTraP2 interpolated the bands from 273 k-points that symmetry leaves distinct, and misses further points near the edges by about 1 meV. The crystal's lattice planes lie up to 8.9 Å apart, so each k-point near a band edge was put on a line of 12 across the zone, at right angles to those planes. As a check, the sums were repeated with lines of half as many, and with a Fourier series that is smoother from one line to the next, each time with other random shifts. That changes the given tables of Seebeck coefficients and conductivities by 1% or less, with a coefficient's size taken as at least 86 μV/K and at most 500."]}, "run_times": {"this_property": ["r²SCAN+SOC single point with band energies, 4 runs (8 atoms, 64 k-points): from 12 s to 27 s (both of those: bands at 64 k-points) on 16 vCPUs (AMD EPYC), summing to 69 s.", "r²SCAN+SOC single point with band energies (8 atoms, 64 k-points, bands at 10 k-points): 28 s on 4 vCPUs (Intel Xeon).", "Gaussian-process model of a hybrid's correction to the bands, 3 runs: 1 to 2 s each on 4 vCPUs (AMD EPYC), summing to 5 s.", "HSE06+SOC single point with band energies, 2 runs (8 atoms, 32 k-points, light settings): 56 s (bands at 18 k-points) and 65 s (bands at 23 k-points) on 16 vCPUs (AMD EPYC).", "r²SCAN+SOC single point with band energies (8 atoms, 64 k-points, bands at 107 k-points): 1.9 min on 16 vCPUs (Intel Xeon).", "BoltzTraP2, band interpolation and Boltzmann transport, 3 runs (8 atoms, 16 bands): from 28 s (273 irreducible k-points) to 34 s (215 irreducible k-points) on 4 vCPUs (AMD EPYC), summing to 96 s.", "BoltzTraP2, band interpolation and search for valleys (8 atoms, 16 bands, 172 irreducible k-points): 4 s on 4 vCPUs (AMD EPYC).", "Together these used 90 vCPU-minutes."]}}